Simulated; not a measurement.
{"series": "surface segregation, as the top layers change (dopant: P; crystal: Si; face: (001)-2×1; cover: none)", "what_changes": "the top layers", "about": "These values are gathered from the members' own records, and the series may have further members that aren't given here. A pair of members is compared in the methods that have both. The methods disagree on it if two put it in opposite orders, each by more than any stated margin, and it's otherwise too close to tell if one is within that margin. Signs are counted likewise. A percentage is null where the mean size is within the margin. Agreement between methods doesn't show that they're right.", "quantities": [{"quantity": "the segregation energy from a deep layer to the lowest site in the outermost layer of the atoms that it replaces, with any cover left in place, in eV", "methods_and_checks": ["Plane-wave PAW DFT on slabs in the DFT code, with no zero-point terms. The structures were relaxed with r²SCAN+rVV10, and any other method is a single point on those. This sort of step missed our check against measurements. Against 6 measured segregation enthalpies on Si(001) and Ge(001), r²SCAN+rVV10 was off by 0.29 eV on average (53% of their mean size), and too low in 4. On the same structures the error was 0.30 eV (53%) in HSE06-D3(BJ), 0.26 eV (47%) in rev-vdW-DF2, 0.28 eV (51%) in RPBE. Of 9 differences over 0.3 eV between those cases, r²SCAN+rVV10 had the right sign in 8, and was off by 0.39 eV (72%) on average. The references are all one laboratory's, from growth that may not have reached equilibrium, and no compound was checked. RPBE has no dispersion term, so can put a state that dispersion binds, as it does a large adsorbed molecule, far too high. The methods' agreement is therefore also counted without it. "], "members": [{"member": "the crystal's own", "note": "Its own record lists a doubt. Its deep reference's carrier lies at the surface, so the value depends on that depth. The program warned of one of its states in HSE06-D3(BJ).", "r²SCAN+rVV10": -1.13, "HSE06-D3(BJ)": -1.13, "rev-vdW-DF2": -0.92, "RPBE": -0.98}, {"member": "with its top layer of As, where the dopant replaces only Si, whose outermost layer is the buried second one", "note": "The program warned of one of its states in HSE06-D3(BJ).", "r²SCAN+rVV10": 0.36, "HSE06-D3(BJ)": 0.32, "rev-vdW-DF2": 0.32, "RPBE": 0.31}, {"member": "with its top layer of Ge, where the dopant replaces only Si, whose outermost layer is the buried second one", "note": "Its own record lists a doubt. On a finer k-mesh, r²SCAN+rVV10 gives -0.45 eV. Its deep reference's carrier lies at the surface, so the value depends on that depth. The program warned of one of its states in HSE06-D3(BJ).", "r²SCAN+rVV10": -0.53, "HSE06-D3(BJ)": -0.61, "rev-vdW-DF2": -0.49, "RPBE": -0.55}, {"member": "with its top layer of P, where the dopant replaces only Si, whose outermost layer is the buried second one", "note": "Its own record lists a doubt. On a finer k-mesh, r²SCAN+rVV10 gives 0.42 eV. The program warned of one of its states in HSE06-D3(BJ).", "r²SCAN+rVV10": 0.25, "HSE06-D3(BJ)": 0.2, "rev-vdW-DF2": 0.27, "RPBE": 0.26}, {"member": "with its top layer of Sb, where the dopant replaces only Si, whose outermost layer is the buried second one", "note": "Its own record lists a doubt. The program warned of one of its states in HSE06-D3(BJ).", "r²SCAN+rVV10": 0.07, "HSE06-D3(BJ)": 0.06, "rev-vdW-DF2": 0.04, "RPBE": 0.02}, {"member": "with its top two layers of Ge, where the dopant replaces only Si, whose outermost layer is the buried third one", "note": "Its own record lists a doubt. On a finer k-mesh, r²SCAN+rVV10 gives -0.49 eV. Its deep reference's carrier lies at the surface, so the value depends on that depth. The program warned of one of its states in HSE06-D3(BJ).", "r²SCAN+rVV10": -0.56, "HSE06-D3(BJ)": -0.61, "rev-vdW-DF2": -0.47, "RPBE": -0.55}], "agreement": {"margin": 0.03, "all methods but RPBE": {"on_each_member's_sign": {"agree": 6, "disagree": 0}, "on_each_pair's_order": {"agree": 14, "disagree": 0, "too_close_to_tell": 1}}, "all methods": {"on_each_member's_sign": {"agree": 5, "disagree": 0, "too_close_to_tell": 1}, "on_each_pair's_order": {"agree": 14, "disagree": 0, "too_close_to_tell": 1}}, "HSE06-D3(BJ) against r²SCAN+rVV10": {"on_each_member's_sign": {"agree": 6, "disagree": 0}, "on_each_pair's_order": {"agree": 14, "disagree": 0, "too_close_to_tell": 1}, "mean_difference": -0.0383, "mean_absolute_difference_as_percent_of_the_mean_size": 7.9, "mean_absolute_difference_in_changes_between_members_as_percent_of_their_mean_size": 5.1}, "rev-vdW-DF2 against r²SCAN+rVV10": {"on_each_member's_sign": {"agree": 6, "disagree": 0}, "on_each_pair's_order": {"agree": 14, "disagree": 0, "too_close_to_tell": 1}, "mean_difference": 0.0483, "mean_absolute_difference_as_percent_of_the_mean_size": 14.8, "mean_absolute_difference_in_changes_between_members_as_percent_of_their_mean_size": 15.6}, "RPBE against r²SCAN+rVV10": {"on_each_member's_sign": {"agree": 5, "disagree": 0, "too_close_to_tell": 1}, "on_each_pair's_order": {"agree": 14, "disagree": 0, "too_close_to_tell": 1}, "mean_difference": 0.00833, "mean_absolute_difference_as_percent_of_the_mean_size": 10.0, "mean_absolute_difference_in_changes_between_members_as_percent_of_their_mean_size": 11.5}}}, {"quantity": "the segregation energy from a deep layer to the lowest site in the second outermost layer of the atoms that it replaces, with any cover left in place, in eV", "methods_and_checks": ["Plane-wave PAW DFT on slabs in the DFT code, with no zero-point terms. The structures were relaxed with r²SCAN+rVV10, and any other method is a single point on those. This sort of step missed our check against measurements. Against 6 measured segregation enthalpies on Si(001) and Ge(001), r²SCAN+rVV10 was off by 0.29 eV on average (53% of their mean size), and too low in 4. On the same structures the error was 0.30 eV (53%) in HSE06-D3(BJ), 0.26 eV (47%) in rev-vdW-DF2, 0.28 eV (51%) in RPBE. Of 9 differences over 0.3 eV between those cases, r²SCAN+rVV10 had the right sign in 8, and was off by 0.39 eV (72%) on average. The references are all one laboratory's, from growth that may not have reached equilibrium, and no compound was checked. RPBE has no dispersion term, so can put a state that dispersion binds, as it does a large adsorbed molecule, far too high. The methods' agreement is therefore also counted without it. "], "members": [{"member": "the crystal's own", "note": "Its own record lists a doubt. Its deep reference's carrier lies at the surface, so the value depends on that depth. The program warned of one of its states in HSE06-D3(BJ).", "r²SCAN+rVV10": -0.35, "HSE06-D3(BJ)": -0.39, "rev-vdW-DF2": -0.33, "RPBE": -0.34}, {"member": "with its top layer of As, where the dopant replaces only Si, whose outermost layer is the buried second one", "note": "The program warned of one of its states in HSE06-D3(BJ).", "r²SCAN+rVV10": -0.23, "HSE06-D3(BJ)": -0.33, "rev-vdW-DF2": -0.15, "RPBE": -0.09}, {"member": "with its top layer of Ge, where the dopant replaces only Si, whose outermost layer is the buried second one", "note": "Its own record lists a doubt. On a finer k-mesh, r²SCAN+rVV10 gives -0.43 eV. Its deep reference's carrier lies at the surface, so the value depends on that depth. The program warned of one of its states in HSE06-D3(BJ).", "r²SCAN+rVV10": -0.45, "HSE06-D3(BJ)": -0.47, "rev-vdW-DF2": -0.4, "RPBE": -0.39}, {"member": "with its top layer of P, where the dopant replaces only Si, whose outermost layer is the buried second one", "note": "Its own record lists a doubt. On a finer k-mesh, r²SCAN+rVV10 gives -0.42 eV. The program warned of one of its states in HSE06-D3(BJ).", "r²SCAN+rVV10": -0.48, "HSE06-D3(BJ)": -0.61, "rev-vdW-DF2": -0.36, "RPBE": -0.31}, {"member": "with its top layer of Sb, where the dopant replaces only Si, whose outermost layer is the buried second one", "note": "Its own record lists a doubt. The program warned of one of its states in HSE06-D3(BJ).", "r²SCAN+rVV10": -0.12, "HSE06-D3(BJ)": -0.13, "rev-vdW-DF2": -0.11, "RPBE": -0.11}, {"member": "with its top two layers of Ge, where the dopant replaces only Si, whose outermost layer is the buried third one", "note": "Its own record lists a doubt. Its deep reference's carrier lies at the surface, so the value depends on that depth. The program warned of one of its states in HSE06-D3(BJ).", "r²SCAN+rVV10": -0.41, "HSE06-D3(BJ)": -0.43, "rev-vdW-DF2": -0.35, "RPBE": -0.34}], "agreement": {"margin": 0.03, "all methods but RPBE": {"on_each_member's_sign": {"agree": 6, "disagree": 0}, "on_each_pair's_order": {"agree": 11, "disagree": 1, "too_close_to_tell": 3}}, "all methods": {"on_each_member's_sign": {"agree": 6, "disagree": 0}, "on_each_pair's_order": {"agree": 10, "disagree": 1, "too_close_to_tell": 4}}, "HSE06-D3(BJ) against r²SCAN+rVV10": {"on_each_member's_sign": {"agree": 6, "disagree": 0}, "on_each_pair's_order": {"agree": 14, "disagree": 0, "too_close_to_tell": 1}, "mean_difference": -0.0533, "mean_absolute_difference_as_percent_of_the_mean_size": 15.7, "mean_absolute_difference_in_changes_between_members_as_percent_of_their_mean_size": 34.1}, "rev-vdW-DF2 against r²SCAN+rVV10": {"on_each_member's_sign": {"agree": 6, "disagree": 0}, "on_each_pair's_order": {"agree": 11, "disagree": 0, "too_close_to_tell": 4}, "mean_difference": 0.0567, "mean_absolute_difference_as_percent_of_the_mean_size": 16.7, "mean_absolute_difference_in_changes_between_members_as_percent_of_their_mean_size": 29.4}, "RPBE against r²SCAN+rVV10": {"on_each_member's_sign": {"agree": 6, "disagree": 0}, "on_each_pair's_order": {"agree": 10, "disagree": 0, "too_close_to_tell": 5}, "mean_difference": 0.0767, "mean_absolute_difference_as_percent_of_the_mean_size": 22.5, "mean_absolute_difference_in_changes_between_members_as_percent_of_their_mean_size": 47.6}}}]}